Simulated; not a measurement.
{"material": "YB2", "space_group": "P6/mmm (191)", "method": "Plane-wave PAW DFT in our DFT code, on a perfect, fully ordered crystal, which may really be disordered, or stable only at another pressure or temperature. The main method, r²SCAN, relaxed it at 0 K within its space group, and searched its primitive cell for a lower electronic or magnetic state. Its Fermi surface is in r²SCAN, PBEsol, LAK (the meta-GGA of Lebeda, Aschebrock and Kümmel), HSE06 and r²SCAN with spin–orbit coupling, all from that structure and any moments, with no further search. Spin–orbit coupling is left out unless it's named. The interpolated bands were cut into sheets at a row of energies, for a thermal mean at 295 K, and Chambers's formula was summed over the electrons' semiclassical orbits on them, without magnetic breakdown. Except in any section on phonons, the scattering isn't calculated. Every state is assumed to have either the same mean free path λ or the same relaxation time, whose size then cancels from the weak-field Hall coefficient.", "definitions": "The Hall tensor R is that of E = (R B) × J, and is negative for electrons. Its mean is a third of its trace. The Hall density is 1/|eR|, from that mean, and counts the carriers only for a single round pocket. ρλ is the resistivity times an equal path, and its mean is that of the mean conductivity. The Hall mobility is the size of the mean R over the mean resistivity, so in an anisotropic metal it mixes directions. It's left out where the anisotropy is extreme, or puts it above the mobility for every choice of axes. The ballistic conductance is per area of the named plane. x lies along a, y in the plane of a and b, and z at right angles to both.", "tests": "Our tests, as shares of a Hall tensor's largest component (or of 0.5e-10 m³/C, if that is more), for assumed scattering: in the main method, finer meshes and sheets moved about 4,000 metals' tensors at 0 K by a median 0.3%, about one in 100 by over 10%, and the worst by 56%. Our own sum over the triangles stands in for the orbits where the usual sheets failed, where ρλ differs over tenfold between directions, or where the tensors at 0 and 295 K lie very far apart. In PBEsol, VASP with BoltzTraP2 repeated 131 cells of up to 8 atoms within a median 2.5% for equal paths and 5% for equal times, though a tenth were over about 20% off, and the worst 73%. The finer settings moved the mean transverse magnetoresistance at 100 T nm by a median 0.3% of itself and up to 20%, where it's over 0.001%. HSE06's k-mesh is twice as coarse as the others', and neither it nor the phonons' meshes were tested.", "lab_check": "Our Hall coefficients missed their lab check, which was fixed beforehand for equal paths. In 15 nonmagnetic compounds at room temperature, two of them silicides and none an aluminide, the main method's differed from the measured ones by a median 59%, with one sign wrong, and 5 of 14 elements' signs were wrong too. For equal times the compounds' differed by 57%, with no sign wrong. With the phonons' own scattering they differed by 39%, with no sign wrong, in the 14 that gave a value. Most of the measurements are of films or were read off figures, and three doubtful ones were left out. Other studies of three of our worst misses, which we looked for only afterwards, differ from those used by up to tenfold and lie nearer to ours, so these figures may overstate our errors up to twofold.", "series": ["The B–Y system: Hall coefficients", "Crystals in P6/mmm with 2 B and 1 X in the primitive cell: Hall coefficients", "Crystals in P6/mmm with 1 Y and 2 X in the primitive cell: Hall coefficients"], "doubts": ["Some of these results are doubtful; see the notes after them."], "with_the_phonons'_scattering": {"method": "The linearised Boltzmann equation was solved at 295 K, at each functional's own 0 K lattice and without spin–orbit coupling, with harmonic phonons and their couplings from density-functional perturbation theory. It leaves out thermal expansion, anharmonicity, defects and all other scattering. The mean free path is ρλ over the resistivity, averaged over three axes.", "by_method": {"r²SCAN": {"Hall_coefficient_1e-10_m3_C": {"field along a": 0.73, "field along c": -1.48, "mean": -0.007}, "resistivity_uohm_cm": {"along a": 13.8, "along c": 15.2, "mean": 14.2}, "mean_free_path_nm": 8.71, "cell_lengths_A": [3.299, 3.299, 3.866]}, "PBEsol": {"Hall_coefficient_1e-10_m3_C": {"field along a": 0.652, "field along c": -1.09, "mean": 0.072}, "resistivity_uohm_cm": {"along a": 11.7, "along c": 14.2, "mean": 12.4}, "mean_free_path_nm": 9.09, "cell_lengths_A": [3.272, 3.272, 3.827]}, "RPBE": {"Hall_coefficient_1e-10_m3_C": {"field along a": 0.49, "field along c": -1.3, "mean": -0.108}, "resistivity_uohm_cm": {"along a": 13.1, "along c": 14.9, "mean": 13.6}, "mean_free_path_nm": 8.77, "cell_lengths_A": [3.316, 3.316, 3.884]}}, "the_resistivity's_lab_check": "This method missed its lab check. At room temperature the main method differed from the measured phonon-limited resistivities of 10 compounds by a factor of 1.6 on average (7 too low). Studies of one compound can differ by 70%. It differed from 16 less certain values, most of which include defects' resistance, by a factor of 1.9 on average (15 too low).", "notes_on_the_results": {"doubts": ["With the phonons' scattering, the methods disagree on the mean Hall coefficient's sign."]}}, "Hall_coefficient_at_295_K_for_assumed_scattering_1e-10_m3_C": {"r²SCAN": {"equal_mean_free_paths": {"field along a": 0.946, "field along c": -0.521, "mean": 0.457}, "equal_relaxation_times": {"field along a": 1.56, "field along c": -0.332, "mean": 0.933}}, "PBEsol": {"equal_mean_free_paths": {"field along a": 0.761, "field along c": -0.424, "mean": 0.366}, "equal_relaxation_times": {"field along a": 1.39, "field along c": -0.074, "mean": 0.899}}, "LAK": {"equal_mean_free_paths": {"field along a": 0.947, "field along c": -0.774, "mean": 0.373}, "equal_relaxation_times": {"field along a": 1.59, "field along c": -0.715, "mean": 0.823}}, "HSE06": {"equal_mean_free_paths": {"field along a": 0.756, "field along c": -1.2, "mean": 0.106}, "equal_relaxation_times": {"field along a": 1.38, "field along c": -0.982, "mean": 0.592}}, "r²SCAN with spin–orbit coupling": {"equal_mean_free_paths": {"field along a": 0.947, "field along c": -0.523, "mean": 0.457}, "equal_relaxation_times": {"field along a": 1.56, "field along c": -0.334, "mean": 0.932}}}, "its_mean_for_equal_paths": {"sign": "All 5 methods with a value have it positive, though they share that assumption.", "range_across_methods_1e-10_m3_C": 0.351, "as_percent_of_their_mean_size": 100.0}, "by_band_in_r²SCAN_for_equal_paths": {"about": "The bands near the Fermi level, upwards in energy, but for those with next to no part. Two that a screw axis sticks together on a face of the zone count as one.", "bands": [{"percent_of_the_conductivity": 2.2, "part_of_the_mean_Hall_coefficient_1e-10_m3_C": 0.282}, {"percent_of_the_conductivity": 3.1, "part_of_the_mean_Hall_coefficient_1e-10_m3_C": 0.329}, {"percent_of_the_conductivity": 94.6, "part_of_the_mean_Hall_coefficient_1e-10_m3_C": -0.154}]}, "magnetoresistance": {"about": "The rise of the resistivity in a field, in % and to no finer than 0.001, for equal paths. It depends only on the field times the path. A mean is over fields and currents along x, y and z. These values have no lab check.", "transverse_mean": {"r²SCAN": {"100 T nm": 0.31, "1000 T nm": 19.0}, "PBEsol": {"100 T nm": 0.31, "1000 T nm": 19.0}, "LAK": {"100 T nm": 0.32, "1000 T nm": 18.0}, "HSE06": {"100 T nm": 0.31, "1000 T nm": 17.0}, "r²SCAN with spin–orbit coupling": {"100 T nm": 0.31, "1000 T nm": 19.0}}, "longitudinal_mean": {"r²SCAN": {"100 T nm": 0.095, "1000 T nm": 6.3}, "PBEsol": {"100 T nm": 0.1, "1000 T nm": 6.7}, "LAK": {"100 T nm": 0.094, "1000 T nm": 6.3}, "HSE06": {"100 T nm": 0.094, "1000 T nm": 6.3}, "r²SCAN with spin–orbit coupling": {"100 T nm": 0.095, "1000 T nm": 6.3}}, "in_r²SCAN_at_100_T_nm": {"field along x": {"current along x": 0.1, "current along y": 0.18, "current along z": 0.3}, "field along y": {"current along x": 0.18, "current along y": 0.1, "current along z": 0.3}, "field along z": {"current along x": 0.46, "current along y": 0.46, "current along z": 0.08}}}, "Fermi_surface": {"r²SCAN": {"rho_lambda_1e-16_ohm_m2": {"along a": 11.1, "along c": 15.1, "mean": 12.2}, "mean_speed_1e5_m_s": 6.76, "ballistic_conductance_1e15_S_m2": {"(0001)": 0.532, "(10-10)": 0.649, "(11-20)": 0.645, "(10-11)": 0.616}}, "PBEsol": {"rho_lambda_1e-16_ohm_m2": {"along a": 10.3, "along c": 14.3, "mean": 11.4}, "mean_speed_1e5_m_s": 6.33, "ballistic_conductance_1e15_S_m2": {"(0001)": 0.55, "(10-10)": 0.695, "(11-20)": 0.694, "(10-11)": 0.665}}, "LAK": {"rho_lambda_1e-16_ohm_m2": {"along a": 11.6, "along c": 15.5, "mean": 12.7}, "mean_speed_1e5_m_s": 6.87, "ballistic_conductance_1e15_S_m2": {"(0001)": 0.521, "(10-10)": 0.623, "(11-20)": 0.619, "(10-11)": 0.592}}, "HSE06": {"rho_lambda_1e-16_ohm_m2": {"along a": 12.2, "along c": 15.3, "mean": 13.1}, "mean_speed_1e5_m_s": 7.64, "ballistic_conductance_1e15_S_m2": {"(0001)": 0.521, "(10-10)": 0.601, "(11-20)": 0.596, "(10-11)": 0.575}}, "r²SCAN with spin–orbit coupling": {"rho_lambda_1e-16_ohm_m2": {"along a": 11.2, "along c": 15.1, "mean": 12.2}, "mean_speed_1e5_m_s": 6.76, "ballistic_conductance_1e15_S_m2": {"(0001)": 0.532, "(10-10)": 0.648, "(11-20)": 0.645, "(10-11)": 0.616}}}, "at_0_K": {"Hall_coefficient_1e-10_m3_C": {"r²SCAN": {"equal_mean_free_paths": {"field along a": 0.95, "field along c": -0.52, "mean": 0.46}, "equal_relaxation_times": {"field along a": 1.56, "field along c": -0.343, "mean": 0.925}}}, "largest_change_of_a_component_with_finer_meshes_and_sheets_in_r²SCAN": {"equal_mean_free_paths": {"1e-10_m3_C": 0.001, "percent_of_the_largest_component": 0.1}, "equal_relaxation_times": {"1e-10_m3_C": 0.001, "percent_of_the_largest_component": 0.1}}}, "copper_calculated_likewise": {"Hall_coefficient_at_295_K_1e-10_m3_C": {"with_the_phonons'_scattering": {"r²SCAN": -0.399, "PBEsol": -0.389, "RPBE": -0.477}, "equal_mean_free_paths": {"r²SCAN": -0.357, "PBEsol": -0.358, "LAK": -0.35, "HSE06": -0.375}, "equal_relaxation_times": {"r²SCAN": -0.452, "PBEsol": -0.453, "LAK": -0.444, "HSE06": -0.472}}, "transverse_magnetoresistance_at_100_T_nm_percent": {"r²SCAN": 0.027, "PBEsol": 0.027, "LAK": 0.027, "HSE06": 0.028}}, "structure_in_r²SCAN": {"conventional_cell": {"lengths_A": [3.299, 3.299, 3.8656], "angles_deg": [90.0, 90.0, 120.0]}, "primitive_vectors_A": [[3.299, 0.0, 0.0], [-1.6495, 2.857, 0.0], [0.0, 0.0, 3.8656]], "fractional_sites": [["Y", 0.0, 0.0, 0.0], ["B", 0.3333, 0.6667, 0.5], ["B", 0.6667, 0.3333, 0.5]]}, "notes_on_the_results": {"doubts": ["The mean Hall coefficient's sign depends on the scattering: r²SCAN's for equal paths is the opposite of that for the phonons' own scattering in RPBE, and so may be wrong."]}, "run_times": ["r²SCAN relaxation of the crystal, with a search for lower electronic states, in our DFT code (3 atoms): 17 s on 32 vCPUs (AMD EPYC).", "r²SCAN Fermi sheets at 295 K, with their orbits in a magnetic field, in our DFT code (3 atoms): 61 s on 16 vCPUs (Intel Xeon).", "r²SCAN Fermi sheets at 0 K, with their orbits in a magnetic field, in our DFT code, 2 runs (3 atoms): 8 to 17 s each on 16 vCPUs (AMD EPYC, AMD EPYC 9755).", "PBEsol Fermi sheets at 295 K, with their orbits in a magnetic field, in our DFT code (3 atoms): 18 s on 16 vCPUs (AMD EPYC).", "LAK Fermi sheets at 295 K, with their orbits in a magnetic field, in our DFT code (3 atoms): 28 s on 16 vCPUs (Intel Xeon).", "HSE06 Fermi sheets at 295 K, with their orbits in a magnetic field, in our DFT code (3 atoms): 19 s on 16 vCPUs (AMD EPYC).", "r²SCAN with spin–orbit coupling Fermi sheets at 295 K, with their orbits in a magnetic field, in our DFT code (3 atoms): 56 s on 16 vCPUs (Intel Xeon).", "r²SCAN phonons and their Hall coefficient, in our DFT code (3 atoms): 691 s on 32 vCPUs (AMD EPYC 9755).", "PBEsol relaxation of the crystal, with a search for lower electronic states, in our DFT code (3 atoms): 19 s on 32 vCPUs (AMD EPYC 9755).", "PBEsol phonons and their Hall coefficient, in our DFT code (3 atoms): 373 s on 32 vCPUs (AMD EPYC).", "RPBE relaxation of the crystal, with a search for lower electronic states, in our DFT code (3 atoms): 15 s on 32 vCPUs (AMD EPYC).", "RPBE phonons and their Hall coefficient, in our DFT code (3 atoms): 476 s on 32 vCPUs (Intel Xeon)."]}